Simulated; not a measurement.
{"formula": "RhIn6Ge2", "space_group": "P-62m", "property": "plasma frequency and Fermi velocity", "method": {"name": "r²SCAN", "program": "The DFT code and BoltzTraP2 26.3.1", "known_error": "In our tests on 28 metals, its plasma frequencies missed the measured ones by 13% in the median and were mostly too high, most of all in the magnets Fe and FeSn, at 1.7 and 2.6 times the measured."}, "notes": ["BoltzTraP2 interpolated the bands from 576 irreducible k-points. The sums over the Fermi surface are at 300 K, without spin–orbit coupling. The plasma frequency is Drude's, unscreened. All electrons are taken to have one mean free path λ, which isn't calculated. Correlations that make electrons heavier are left out."], "structure": {"cell": {"a": 7.425, "c": 4.153}, "sites": [["Rh", "1a", 0, 0, 0], ["In", "3f", 0.3793, 0, 0], ["In", "3g", 0.748, 0, 0.5], ["Ge", "2d", "1/3", "2/3", 0.5]], "relaxed_in": "r²SCAN", "starting_structure": "a calculated one from the Alexandria database"}, "values": {"plasma_frequency_eV": 4.95, "rms_fermi_velocity_1e5_m_per_s": 7.91, "resistivity_times_mean_free_path_1e-16_ohm_m2": 16.9, "lowest_plasma_frequency_eV": 4.4, "highest_plasma_frequency_eV": 5.88, "resistivity_times_mean_free_path_along_best_axis_1e-16_ohm_m2": 12.6, "resistivity_times_mean_free_path_along_worst_axis_1e-16_ohm_m2": 20.4}, "ground_state": {"method": "r²SCAN", "program": "dft", "energy_above_hull_meV_per_atom": 103, "magnetic_order": "none"}, "notes_on_the_results": {"notes": ["The plasma frequency is 4.40 eV in the ab plane and 5.88 along c, with a root mean square of 4.95. On their own k-mesh, these sums have 0.33 states per eV and atom at the Fermi level.", "The resistivity times λ is 20.4 × 10⁻¹⁶ Ω m² in the ab plane and 12.6 along c, with a harmonic mean of 16.9."]}, "run_times": {"this_property": ["r²SCAN single point with band energies (9 atoms, 270 k-points, bands at 48 k-points): 16 s on 4 vCPUs (AMD EPYC).", "r²SCAN single point with band energies, 6 runs (9 atoms, 270 k-points): from 9 s (bands at 108 k-points) to 58 s (bands at 320 k-points) on 16 vCPUs, summing to 2.2 min.", "BoltzTraP2, band interpolation and Boltzmann transport, 4 runs (9 atoms, 7 bands): from 9 s (48 irreducible k-points) to 12 s (576 irreducible k-points) on 4 vCPUs (AMD EPYC), summing to 40 s.", "Together these used 40 vCPU-minutes."]}}